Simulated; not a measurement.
{"material": "amorphous In₄₅Al₂₈Ga₂₇ oxide", "family": "amorphous oxide semiconductors", "design": {"base": "In", "second": "Ga", "second_percent": 27, "third": "Al", "third_percent": 28, "fourth": null, "fourth_percent": 0}, "nominal_atomic_percent": {"Al": 11.2, "Ga": 10.8, "In": 18.0, "O": 60.0}, "method": "The learned potential PET-MAD-S 1.6 cooled 6 melts of about 100 atoms (starting temperature 3300 to 3700 K) at 73 to 81 K/ps, with its pressure corrected to DFT's, to 45% of their starting temperature, and then to 300 K in a few ps. r²SCAN+rVV10 then relaxed each glass's atoms and volume at 0 K. Springs kept the hot anions from pairing. So fast a quench leaves more disorder than a real glass has, and the composition may really crystallise or unmix. VASP then calculated the cells in r²SCAN+rVV10 at one k-point, without spin. A cell counts as relaxed if no force is over 0.15 eV/Å. A learned potential proposes how the ions follow a strain or a field, and directions in which it slides are pinned. That can leave one cell's modulus a fifth too high. The moduli are Voigt's averages, an upper bound. Neighbours are counted within 1.32 times the cation's usual distance to its three nearest anions, and their means are over the cations. The mean bond length averages each kind of bond's median. The formation energy is from the elements' crystals and molecules, whose runs had their own cutoff and k-meshes, with no correction. The electrons' responses are plain r²SCAN's. The spectrum is of independent electrons on a finer mesh, with the empty bands raised by HSE06's shift. Tauc's line is fitted where α is 30,000 to 200,000 per cm, and no gap is given where it ends well below the cells' lowest transitions. The index is at 633 nm, from ε∞ in a finite field, with that spectrum's dispersion.", "check_against_measurements": {"summary": "Against measurements on dense films and bulk glasses of oxides and oxynitrides, this method's mean error, and its root-mean-square error in a change, were: density 1% low and 5% (45 cases); Young's modulus 18% low and 21% (29 cases); index 1% high and 3% (34 cases); dielectric constant κ 3% low and 37% (76 cases); Tauc gap 13% low and 23% (31 cases, and 1 with no value). Over amorphous materials of all sorts, they were 1% high and 2% for 50 bond lengths, and 1% high and 13% for 53 coordination numbers. No formation energy or thermal conductivity was compared.", "properties": {"density": {"bar": "met", "least_change_taken_as_resolved": "12%"}, "Young's modulus": {"bar": "missed, with an error in a change of 21% (23% among films), against a bar of 11% and 64% for predicting no change", "least_change_taken_as_resolved": "26%"}, "refractive index": {"bar": "missed, with an error in a change of 4.1% among films, against a bar of 3.5% and 19% for predicting no change", "least_change_taken_as_resolved": "7%"}, "dielectric constant κ": {"bar": "missed, with an error in a change of 37% (45% among films), against a bar of 15% and 90% for predicting no change", "least_change_taken_as_resolved": "57%"}, "mean bond length": {"bar": "missed, with an error in a change of 2.7% among films, against a bar of 2% and 22% for predicting no change", "least_change_taken_as_resolved": "4%"}, "mean coordination number": {"bar": "missed, with an error in a change of 13% (15% among films), against a bar of 10% and 69% for predicting no change", "least_change_taken_as_resolved": "17%"}}}, "density_g_per_cm3": {"mean": 5.434, "standard_error": 0.053, "cells": 6}, "youngs_modulus_gpa": {"mean": 118.443, "standard_error": 4.341, "cells": 6}, "refractive_index": {"mean": 1.917, "standard_error": 0.008, "cells": 4}, "static_dielectric_constant": {"mean": 11.875, "standard_error": 0.434, "cells": 4}, "mean_coordination": {"mean": 4.938, "standard_error": 0.049, "cells": 6}, "mean_bond_length_angstrom": {"mean": 1.991, "standard_error": 0.005, "cells": 6}, "formation_energy_ev_per_atom": {"mean": -2.233, "standard_error": 0.011, "cells": 6}, "reuss_lower_bound_on_youngs_modulus_gpa": 113.887, "neighbours": {"Al": {"O": {"number": 4.522, "median_distance_angstrom": 1.795}}, "Ga": {"O": {"number": 4.354, "median_distance_angstrom": 1.868}}, "In": {"O": {"number": 5.546, "median_distance_angstrom": 2.148}}, "O": {"Al": {"number": 0.842, "median_distance_angstrom": 1.795}, "Ga": {"number": 0.786, "median_distance_angstrom": 1.868}, "In": {"number": 1.664, "median_distance_angstrom": 2.148}}}, "notes_on_the_results": {"remarks": ["HSE06's highest filled and lowest empty levels at Γ, which may be a defect's, lie 3.12, 2.84, 2.72, 3.18 eV apart in the cells. It puts the six levels on each side of the gap 1.14 eV further apart, on average, than r²SCAN does.", "No Tauc gap is given, since the fitted line ends below the cells' lowest transitions.", "The cells' own indices are 1.919, 1.909, 1.900, 1.937, and those cells' mean density is 5.427 g/cm³."]}, "run_times": ["melt and quench on the learned potential PET-MAD-S 1.6 (with VASP's single points, to correct its pressure), 6 runs (100 atoms): 3,526 to 5,759 s each on 16 vCPUs (AMD EPYC).", "r²SCAN+rVV10 relaxation in VASP, 6 runs (100 atoms): 935 to 8,832 s each on 16 vCPUs (AMD EPYC, Intel Xeon).", "r²SCAN response to a field in VASP, 4 runs (100 atoms): 2,094 to 2,925 s each on 16 vCPUs (AMD EPYC).", "r²SCAN+rVV10 force constants in VASP, 4 runs (100 atoms): 2,386 to 3,925 s each on 16 vCPUs (AMD EPYC).", "r²SCAN+rVV10 elastic constants in VASP, 6 runs (100 atoms): 2,307 to 12,705 s each on 16 vCPUs (AMD EPYC, Intel Xeon).", "HSE06 levels in VASP, 4 runs (100 atoms): 287 to 360 s each on 16 vCPUs (AMD EPYC).", "r²SCAN optical spectrum in VASP, 4 runs (100 atoms): 1,172 to 2,457 s each on 16 vCPUs (AMD EPYC, Intel Xeon)."]}